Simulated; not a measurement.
{"formula": "RuRh2In4", "space_group": "I4/mmm", "property": "Bader charges", "method": {"name": "r²SCAN, with Bader's analysis of the density", "program": "our DFT code", "known_error": "In our tests on over 100 crystals, our DFT code's and VASP's mean charges of an element differed by 0.01 e in the median, and by about 0.3 e at most, in perchlorates, where our DFT code's match a calculation with all the electrons."}, "notes": ["A Bader charge is not an oxidation state: in a salt it's usually smaller, and in an alloy it also counts how the atoms share the space.", "Our own script averages the atoms' charges, and gives any maximum of the density on a bond between two like atoms of a non-metal or metalloid to those atoms.", "Electrons between the atoms, as in an electride, count as an atom's unless the density has a maximum there."], "values": {"mean_charges_e": {"Ru": -0.68, "Rh": -0.76, "In": 0.55}, "mean_basin_volumes_Å3": {"Ru": 19.3, "Rh": 19.3, "In": 17.7}}, "structure": {"cell": {"a": 6.289, "c": 6.514}, "sites": [["Ru", "2a", 0, 0, 0], ["Rh", "4c", 0, 0.5, 0], ["In", "8f", 0.25, 0.25, 0.25]], "relaxed_in": "r²SCAN", "starting_structure": "a calculated one from the Alexandria database"}, "ground_state": {"method": "r²SCAN", "program": "our DFT code", "energy_above_hull_meV_per_atom": 28, "magnetic_order": "none"}, "run_times": {"this_property": ["Our DFT code, r²SCAN single point with Bader charges (7 atoms, 9×9×9 k-mesh): 21 s on 4 vCPUs (AMD EPYC)."]}}